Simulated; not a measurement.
{"formula": "AgZn", "space_group": "Pm-3m", "property": "Bader charges", "method": {"name": "r²SCAN, with Bader's analysis of the density", "program": "our DFT code", "known_error": "In our tests on over 100 crystals, our DFT code's and VASP's mean charges of an element differed by 0.01 e in the median, and by about 0.3 e at most, in perchlorates, where our DFT code's match a calculation with all the electrons."}, "notes": ["A Bader charge is not an oxidation state: in a salt it's usually smaller, and in an alloy it also counts how the atoms share the space.", "Our own script averages the atoms' charges, and gives any maximum of the density on a bond between two like atoms of a non-metal or metalloid to those atoms.", "Electrons between the atoms, as in an electride, count as an atom's unless the density has a maximum there.", "The remaining notes are on the crystal's structure and ground state.", "A real form can lie above another if it is made at high pressure or temperature. DFT can also misrank two forms, as r²SCAN puts rutile above anatase, and hcp Co above bcc."], "values": {"mean_charges_e": {"Ag": -0.31, "Zn": 0.31}, "mean_basin_volumes_Å3": {"Ag": 17.8, "Zn": 13.1}}, "structure": {"cell": {"a": 3.141}, "sites": [["Ag", "1a", 0, 0, 0], ["Zn", "1b", 0.5, 0.5, 0.5]], "relaxed_in": "r²SCAN", "starting_structure": "a measured one from the Crystallography Open Database"}, "ground_state": {"method": "r²SCAN", "program": "our DFT code", "energy_above_hull_meV_per_atom": 17, "magnetic_order": "none"}, "notes_on_the_results": {"notes": ["The remaining notes are on the crystal's structure and ground state.", "Another structure of this formula, one from the Materials Project in space group Pm, lies 8 meV per atom below the crystal."]}, "run_times": {"this_property": ["Our DFT code, r²SCAN single point with Bader charges (2 atoms, 6,912 k-points): 4 s on 4 vCPUs (AMD EPYC)."]}}